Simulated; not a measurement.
{"formula": "Y2RhP", "space_group": "Amm2", "property": "orbital make-up of the electronic states", "method": {"name": "r²SCAN, with Löwdin's projections of the states", "program": "our DFT code", "known_error": "In our tests on 61 crystals, our DFT code and VASP agreed within 0.05 eV on a centre and 1 point on a share nine times in ten, but another choice of orbitals often changes a share by 10 to 60% of itself, and typically moves a centre by 0.1 eV, or by 0.3 for an early metal's d and 0.7 for a metal's p."}, "notes": ["Our DFT code projects the states on free atoms' orbitals, made orthogonal by Löwdin's method, and our own script averages over energy, so counts and shares are approximate.", "A shell's centre is the mean energy of the middle 80% of its filled states, over all its element's atoms, and its marks are the means around their 10% and 90% points. Its count includes its share of the bonds, so a formally empty shell has one too.", "Energies are from the Fermi level, and states are counted down to −12 eV, or −17 for Y 4d and P 3p. A shell may have gaps between its marks, so its centre is a mean and needn't be a level. Weight in a distant band can pull a mark far out, and the centre too.", "Densities of states are of both spins, and are converged to about 5%, except beside narrow peaks and in dips. Those at the Fermi level are averaged over about 0.1 eV, so beside a steep edge they take in its tail.", "The rest of the states lies in shells that aren't named, such as most elements' outer s, or in no orbital, as between the atoms. Most metals' empty p shells aren't projected on, so their neighbours' counts and shares take in part of that weight.", "The d shell of Y is wide enough to take in part of the neighbours' states, so its weight in the filled states and at the Fermi level can be too high."], "caution": "The crystal's structure or ground state is in some doubt; see the notes after the results.", "values": {"filled_shells": {"Y 4d": {"electrons_per_atom": 2.0, "centre_eV": -2.32, "lower_mark_eV": null, "upper_mark_eV": -0.5}, "Rh 4d": {"electrons_per_atom": 8.4, "centre_eV": -2.14, "lower_mark_eV": -3.5, "upper_mark_eV": -1.0}, "P 3p": {"electrons_per_atom": 3.9, "centre_eV": -3.21, "lower_mark_eV": -4.6, "upper_mark_eV": -0.9}}, "states_at_the_fermi_level_per_eV_per_atom": 0.16, "mean_states_per_eV_per_atom_in_ranges_from_the_fermi_level": {"−1.5 to 0 eV": 0.8, "−0.3 to 0 eV": 0.53, "0 to 0.3 eV": 0.13, "0 to 1.5 eV": 0.46}, "shares_at_the_fermi_level_percent": {"Y 4d": 36, "Rh 4d": 26, "P 3p": 14, "the rest": 24}, "states_at_the_fermi_level_per_eV_per_atom_of_its_element": {"Y 4d": 0.11, "Rh 4d": 0.16, "P 3p": 0.092}}, "structure": {"cell": {"a": 4.175, "b": 3.812, "c": 10.547}, "sites": [["Y", "2a", 0, 0, 0], ["Y", "2b", 0.5, 0, 0.2764], ["Rh", "2a", 0, 0, 0.7212], ["P", "2b", 0.5, 0, 0.5586]], "relaxed_in": "r²SCAN", "starting_structure": "a calculated one from the Alexandria database"}, "ground_state": {"method": "r²SCAN", "program": "our DFT code", "energy_above_hull_meV_per_atom": 95, "magnetic_order": "none"}, "notes_on_the_results": {"notes": ["Part of Y 4d lies far down, among the s bands, which pull its lower mark down to −6.2 eV, so that isn't given as a value.", "Within 1.5 eV of the Fermi level the density of states, per eV and atom and averaged over about 0.1 eV, is highest (1.41) at −1.25 eV. It stays above half of that from −2.93 to −0.93 eV, which reaches beyond those 1.5 eV. Within 1.5 eV of the Fermi level it is lowest (0.10) at +0.05 eV.", "The remaining notes are on the crystal's structure and ground state.", "The ground state's bands, in r²SCAN, touch or overlap only slightly, and that functional can close a real gap."]}, "run_times": {"this_property": ["Our DFT code, r²SCAN single point with density of states (4 atoms, 900 k-points, 5,184-point k-mesh for the density of states): 27 s on 16 vCPUs (Intel Xeon)."]}}